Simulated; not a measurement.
{"material": "Nb on α-Ga₂O₃(11-20)", "family": "contacts to zinc oxide and gallium oxide", "design": {"semiconductor": "alpha-Ga2O3", "face": "(11-20)", "contact": "Nb"}, "name": "Nb on α-Ga₂O₃(11-20)", "semiconductor": "alpha-Ga2O3", "semiconductor_face": "(11-20)", "contact": "Nb", "contact_structure": "bcc", "contact_space_group": "Im-3m", "spin": "none, so any magnetic order is left out", "terminating_element": null, "segregated_element": null, "method": "Periodic cells of alternating semiconductor and contact, each with two interfaces and its own orientation of the contact, which takes the strain. The learned potential PET-MAD chose each cell's endings and arrangement. Our DFT code then relaxed all but the semiconductor's middle in r²SCAN (PAW, 480 eV). A barrier joins r²SCAN's Fermi level to the bulk's HSE06 band edges through the electrostatic potential in that middle, with spin–orbit coupling in the valence edge. It and the interface energy are means of the cell's two interfaces. The interface energy is against the bulk semiconductor and the strained contact, whose strain energy is the learned potential's, at the chemical potentials given, which are in the middle of any range that is left free, and against the pure element for any added atoms. That with no reservoir has each cell at the potentials that favour it least, of those that the two crystals allow. A relaxation has settled once its forces are under 0.12 eV/Å and the next step promises under 0.03 eV, or once they are under 0.35 eV/Å and two steps have gained under 0.03 eV.", "check_against_measurements": {"summary": "This method failed its comparison with measurements on such contacts. Against published electron barriers of 28 contacts on ZnO and β-Ga₂O₃, it was 0.57 eV off (root mean square), and 0.28 eV too low on average. The difference between two contacts was 0.75 eV off, which is worse than the 0.25 eV of predicting none, as it makes barriers vary with the metal far more than measured ones do. Compounds and interface energies are unchecked. That comparison came before the search was made to favour stoichiometric faces, and a rerun of most of its cases was still worse than predicting none. The calculated gaps of ZnO and β-Ga₂O₃ are only 2.50 and 4.19 eV, against a measured 3.35 (as quoted in Allen's thesis, University of Canterbury, 2008) and 4.88 (as quoted by Mock et al., Physical Review B 96, 245205, 2017), so hole barriers are probably too low. So these values are this method's, and aren't known to be a real contact's.", "properties": {}}, "notes": ["every interface is clean and at 0 K; the search lets the outer 3 to 4 Å of each crystal mix, which for a reactive metal can take up most or all of the contact, as that may be only 11 Å thick", "the search is short and can miss the lowest arrangement, and the barriers have no image lowering or band bending", "the k-mesh is shifted to leave out the zone's centre, so states at a band's very edge aren't sampled; a negative barrier means that the Fermi level lies in the band, and its size is rough", "VASP supplied the band edges' small steps from the k-mesh to the true extrema, and the spin–orbit shift", "in choosing the cells, any more or less O than a stoichiometric face has was priced at whichever end of the semiconductor's range of chemical potentials favours it least"], "caution": "Some of these results are doubtful; see the notes after them.", "electron_barrier_eV": 0.35, "hole_barrier_eV": 4.28, "hse06_band_gap_eV": 4.62, "interface_energy_J_per_m2": -2.99, "interface_energy_with_no_reservoir_J_per_m2": -0.49, "values_are": "means over the cells", "cells_without_a_result": 0, "barrier_standard_error_eV": 0.26, "barrier_standard_error_is": "from these cells' scatter", "chemical_potentials_against_the_elements_eV": {"Ga": -2.59, "O": -1.72, "Nb": 0.0}, "cells": [{"contact_face": "(110)", "contact_strains_percent": [6.7, -6.0], "area_angstrom2": 38.7, "formula": "Ga32Nb29O57", "electron_barrier_eV": 0.6, "hole_barrier_eV": 4.02, "interface_energy_J_per_m2": -3.79, "rough_electron_barriers_at_the_semiconductors_upper_and_lower_faces_from_the_field_in_its_middle_eV": [0.41, 0.79], "k_mesh": [6, 4, 1], "largest_force_eV_per_angstrom": 0.051, "relaxation_settled": true, "thickest_mixed_layer_angstrom": 0.9, "contact_atoms": 29, "contact_atoms_over_3.6_angstrom_from_the_semiconductors": 13, "structure_from_the_learned_potential": {"lattice_angstrom": [[5.325, 0.0, 0.0], [0.659, 7.264, 0.0], [0.582, 0.308, 35.181]], "species": ["Nb", "Nb", "Nb", "Nb", "Nb", "O", "O", "Nb", "Nb", "Nb", "Nb", "O", "O", "O", "O", "O", "O", "Ga", "Ga", "Ga", "Ga", "O", "O", "O", "O", "O", "O", "Ga", "Ga", "Ga", "Ga", "O", "O", "O", "O", "O", "O", "Ga", "Ga", "Ga", "Ga", "O", "O", "O", "O", "O", "O", "Ga", "Ga", "Ga", "Ga", "O", "O", "O", "O", "O", "O", "Ga", "Ga", "Ga", "Ga", "O", "O", "O", "O", "O", "O", "Ga", "Ga", "Ga", "Ga", "O", "O", "O", "O", "O", "O", "Ga", "Ga", "Ga", "Ga", "O", "O", "O", "O", "O", "O", "Ga", "Ga", "Ga", "Ga", "O", "O", "O", "O", "O", "O", "Nb", "Nb", "Nb", "Nb", "Nb", "O", "Nb", "Nb", "Nb", "Nb", "Nb", "Nb", "Nb", "Nb", "Nb", "Nb", "Nb", "Nb", "Nb", "Nb", "Nb"], "cartesian_positions_angstrom": [[5.249, 5.063, -14.034], [0.746, 2.271, -13.97], [3.006, 3.669, -13.958], [3.748, 0.846, -13.92], [2.208, 6.569, -13.942], [0.822, 6.093, -12.419], [3.803, 0.811, -11.881], [4.345, 2.793, -11.553], [4.212, 6.051, -11.544], [1.782, 1.254, -11.492], [1.783, 4.591, -11.475], [2.437, 6.581, -10.512], [3.729, 4.359, -10.441], [0.267, 1.788, -10.25], [2.869, 1.881, -9.772], [5.117, 6.526, -9.553], [1.148, 4.299, -9.508], [1.676, 6.224, -8.759], [4.283, 1.023, -8.762], [1.38, 2.56, -8.698], [4.625, 4.704, -8.682], [4.771, 2.906, -8.001], [0.88, 0.719, -7.991], [3.13, 5.45, -7.783], [5.813, 5.457, -7.233], [3.527, 0.703, -7.032], [2.125, 2.923, -7.001], [1.964, 4.687, -6.232], [4.021, 2.576, -6.241], [4.346, 6.223, -6.222], [1.632, 1.045, -6.223], [3.871, 4.351, -5.505], [2.447, 6.544, -5.496], [5.487, 1.813, -5.277], [2.827, 1.811, -4.744], [1.2, 4.342, -4.515], [5.116, 6.555, -4.512], [1.357, 2.582, -3.738], [4.298, 1.05, -3.738], [4.627, 4.682, -3.738], [1.687, 6.214, -3.738], [0.873, 0.713, -2.982], [4.781, 2.919, -2.982], [3.157, 5.448, -2.76], [5.819, 5.448, -2.225], [3.536, 0.713, -2.003], [2.119, 2.919, -2.003], [4.349, 6.214, -1.246], [1.965, 4.682, -1.246], [1.635, 1.05, -1.246], [4.019, 2.582, -1.246], [3.865, 4.345, -0.489], [2.449, 6.551, -0.489], [5.49, 1.816, -0.267], [2.827, 1.816, 0.267], [1.203, 4.345, 0.489], [5.111, 6.551, 0.489], [1.357, 2.582, 1.246], [4.298, 1.05, 1.246], [4.627, 4.682, 1.246], [1.687, 6.214, 1.246], [0.873, 0.713, 2.003], [4.781, 2.919, 2.003], [3.157, 5.448, 2.225], [0.494, 5.448, 2.76], [3.536, 0.713, 2.982], [2.119, 2.919, 2.982], [4.349, 6.214, 3.738], [1.965, 4.682, 3.738], [1.635, 1.05, 3.738], [4.019, 2.582, 3.738], [3.861, 4.341, 4.516], [2.453, 6.555, 4.521], [5.49, 1.814, 4.747], [2.826, 1.815, 5.278], [1.21, 4.356, 5.51], [5.106, 6.541, 5.514], [1.36, 2.579, 6.229], [4.293, 1.054, 6.23], [4.634, 4.676, 6.22], [1.685, 6.221, 6.23], [4.791, 2.928, 7.008], [0.857, 0.706, 7.026], [3.164, 5.448, 7.24], [0.508, 5.448, 7.814], [2.097, 2.906, 7.992], [3.54, 0.739, 8.002], [4.332, 6.204, 8.7], [4.051, 2.568, 8.713], [1.994, 4.689, 8.728], [1.586, 1.074, 8.742], [3.874, 4.305, 9.518], [2.462, 6.591, 9.545], [5.476, 1.835, 9.81], [2.824, 1.93, 10.313], [4.864, 6.621, 10.492], [1.431, 4.237, 10.54], [3.459, 3.971, 11.604], [3.077, 6.644, 11.615], [4.216, 1.227, 11.624], [1.218, 2.486, 11.646], [0.537, 5.441, 11.882], [0.684, 0.325, 12.001], [5.106, 3.271, 14.055], [0.634, 0.361, 14.095], [2.887, 1.799, 14.108], [2.064, 4.678, 14.141], [4.308, 6.157, 14.174], [3.594, 3.975, 16.452], [1.346, 2.509, 16.455], [4.406, 1.092, 16.508], [2.819, 6.882, 16.504], [0.536, 5.44, 16.48], [2.078, 4.714, 18.857], [5.131, 3.246, 18.848], [2.85, 1.806, 18.832], [0.616, 0.346, 18.869], [4.33, 6.18, 18.819]]}, "structure_relaxed_in_r2scan": {"lattice_angstrom": [[5.325, 0.0, 0.0], [0.659, 7.264, 0.0], [0.523, 0.285, 35.067]], "species": ["Nb", "Nb", "Nb", "Nb", "Nb", "O", "O", "Nb", "Nb", "Nb", "Nb", "O", "O", "O", "O", "O", "O", "Ga", "Ga", "Ga", "Ga", "O", "O", "O", "O", "O", "O", "Ga", "Ga", "Ga", "Ga", "O", "O", "O", "O", "O", "O", "Ga", "Ga", "Ga", "Ga", "O", "O", "O", "O", "O", "O", "Ga", "Ga", "Ga", "Ga", "O", "O", "O", "O", "O", "O", "Ga", "Ga", "Ga", "Ga", "O", "O", "O", "O", "O", "O", "Ga", "Ga", "Ga", "Ga", "O", "O", "O", "O", "O", "O", "Ga", "Ga", "Ga", "Ga", "O", "O", "O", "O", "O", "O", "Ga", "Ga", "Ga", "Ga", "O", "O", "O", "O", "O", "O", "Nb", "Nb", "Nb", "Nb", "Nb", "O", "Nb", "Nb", "Nb", "Nb", "Nb", "Nb", "Nb", "Nb", "Nb", "Nb", "Nb", "Nb", "Nb", "Nb", "Nb"], "cartesian_positions_angstrom": [[5.315, 5.048, -13.998], [0.777, 2.281, -13.963], [3.028, 3.712, -13.882], [3.832, 0.868, -13.879], [2.274, 6.591, -13.916], [0.834, 6.174, -12.37], [3.806, 0.835, -11.811], [4.362, 2.806, -11.507], [4.203, 6.071, -11.543], [1.754, 1.196, -11.493], [1.78, 4.646, -11.479], [2.439, 6.569, -10.455], [3.741, 4.377, -10.404], [0.256, 1.768, -10.207], [2.881, 1.91, -9.769], [5.106, 6.523, -9.511], [1.146, 4.311, -9.467], [1.667, 6.216, -8.738], [4.282, 1.034, -8.768], [1.389, 2.562, -8.706], [4.63, 4.706, -8.674], [4.771, 2.912, -7.971], [0.885, 0.715, -7.966], [3.131, 5.446, -7.738], [5.811, 5.459, -7.192], [3.532, 0.713, -7.006], [2.119, 2.916, -6.976], [1.965, 4.684, -6.229], [4.022, 2.576, -6.241], [4.34, 6.226, -6.221], [1.631, 1.048, -6.227], [3.864, 4.345, -5.474], [2.45, 6.552, -5.468], [5.486, 1.813, -5.25], [2.827, 1.812, -4.716], [1.202, 4.346, -4.492], [5.111, 6.551, -4.49], [1.357, 2.582, -3.738], [4.298, 1.05, -3.738], [4.627, 4.682, -3.738], [1.687, 6.214, -3.738], [0.873, 0.713, -2.982], [4.781, 2.919, -2.982], [3.157, 5.448, -2.76], [5.819, 5.448, -2.225], [3.536, 0.713, -2.003], [2.119, 2.919, -2.003], [4.349, 6.214, -1.246], [1.965, 4.682, -1.246], [1.635, 1.05, -1.246], [4.019, 2.582, -1.246], [3.865, 4.345, -0.489], [2.449, 6.551, -0.489], [5.49, 1.816, -0.267], [2.827, 1.816, 0.267], [1.203, 4.345, 0.489], [5.111, 6.551, 0.489], [1.357, 2.582, 1.246], [4.298, 1.05, 1.246], [4.627, 4.682, 1.246], [1.687, 6.214, 1.246], [0.873, 0.713, 2.003], [4.781, 2.919, 2.003], [3.157, 5.448, 2.225], [0.494, 5.448, 2.76], [3.536, 0.713, 2.982], [2.119, 2.919, 2.982], [4.349, 6.214, 3.738], [1.965, 4.682, 3.738], [1.635, 1.05, 3.738], [4.019, 2.582, 3.738], [3.865, 4.346, 4.492], [2.45, 6.552, 4.496], [5.489, 1.815, 4.716], [2.827, 1.816, 5.251], [1.207, 4.348, 5.479], [5.111, 6.548, 5.484], [1.36, 2.58, 6.232], [4.293, 1.053, 6.234], [4.638, 4.677, 6.219], [1.686, 6.221, 6.232], [4.786, 2.922, 6.975], [0.863, 0.715, 6.992], [3.166, 5.452, 7.192], [0.515, 5.447, 7.772], [2.096, 2.905, 7.972], [3.546, 0.742, 7.982], [4.328, 6.195, 8.688], [4.056, 2.565, 8.714], [2.001, 4.694, 8.726], [1.587, 1.091, 8.739], [3.863, 4.315, 9.461], [2.466, 6.606, 9.49], [5.482, 1.843, 9.786], [2.837, 1.958, 10.32], [4.858, 6.602, 10.451], [1.478, 4.242, 10.523], [3.463, 3.91, 11.612], [3.057, 6.611, 11.606], [4.202, 1.155, 11.633], [1.197, 2.484, 11.647], [0.492, 5.394, 11.865], [0.687, 0.329, 11.936], [5.09, 3.241, 14.054], [0.651, 0.334, 14.049], [2.871, 1.777, 14.117], [2.067, 4.669, 14.122], [4.34, 6.134, 14.137], [3.585, 3.969, 16.445], [1.331, 2.492, 16.409], [4.418, 1.089, 16.47], [2.852, 6.869, 16.464], [0.556, 5.434, 16.437], [2.059, 4.704, 18.792], [5.098, 3.231, 18.799], [2.837, 1.799, 18.767], [0.632, 0.347, 18.803], [4.348, 6.169, 18.764]]}}, {"contact_face": "(211)", "contact_strains_percent": [0.6, -4.1], "area_angstrom2": 38.7, "formula": "Ga36Nb26O59", "electron_barrier_eV": 0.09, "hole_barrier_eV": 4.54, "interface_energy_J_per_m2": -2.18, "rough_electron_barriers_at_the_semiconductors_upper_and_lower_faces_from_the_field_in_its_middle_eV": [0.48, -0.31], "k_mesh": [6, 4, 1], "largest_force_eV_per_angstrom": 0.094, "relaxation_settled": true, "thickest_mixed_layer_angstrom": 1.3, "contact_atoms": 26, "contact_atoms_over_3.6_angstrom_from_the_semiconductors": 12, "structure_from_the_learned_potential": {"lattice_angstrom": [[5.325, 0.0, 0.0], [0.659, 7.264, 0.0], [-1.0, -2.517, 35.995]], "species": ["Nb", "Nb", "Nb", "Nb", "Nb", "O", "Nb", "O", "Nb", "Nb", "O", "O", "O", "O", "O", "O", "Ga", "Ga", "Ga", "Ga", "O", "O", "O", "O", "O", "O", "Ga", "Ga", "Ga", "Ga", "O", "O", "O", "O", "O", "O", "Ga", "Ga", "Ga", "Ga", "O", "O", "O", "O", "O", "O", "Ga", "Ga", "Ga", "Ga", "O", "O", "O", "O", "O", "O", "Ga", "Ga", "Ga", "Ga", "O", "O", "O", "O", "O", "O", "Ga", "Ga", "Ga", "Ga", "O", "O", "O", "O", "O", "O", "Ga", "Ga", "Ga", "Ga", "O", "O", "O", "O", "O", "O", "Ga", "Ga", "Ga", "Ga", "O", "O", "O", "O", "O", "O", "Ga", "Ga", "Ga", "Ga", "Nb", "Nb", "O", "O", "O", "Nb", "Nb", "Nb", "Nb", "Nb", "Nb", "Nb", "Nb", "Nb", "Nb", "Nb", "Nb", "Nb", "Nb", "Nb", "Nb"], "cartesian_positions_angstrom": [[1.922, 3.166, -14.14], [5.734, 5.547, -14.069], [3.429, 0.826, -13.933], [3.126, 5.435, -12.528], [4.666, 3.038, -12.506], [4.973, 6.646, -12.493], [0.951, 0.572, -12.493], [1.187, 4.383, -12.482], [2.091, 2.974, -11.222], [3.536, 0.655, -11.117], [5.461, 1.83, -10.929], [3.808, 4.2, -10.838], [2.476, 6.705, -10.813], [1.138, 4.218, -9.586], [2.815, 1.844, -9.571], [5.169, 6.669, -9.557], [4.596, 4.694, -9.044], [1.7, 6.168, -9.013], [1.338, 2.626, -8.526], [4.341, 1.023, -8.506], [0.9, 0.74, -8.046], [4.764, 2.895, -8.045], [3.163, 5.439, -8.022], [0.504, 5.446, -7.326], [3.496, 0.675, -6.926], [2.159, 2.955, -6.923], [4.403, 6.146, -6.271], [1.916, 4.745, -6.259], [1.641, 1.007, -6.197], [4.011, 2.626, -6.192], [3.873, 4.385, -5.531], [2.446, 6.511, -5.531], [5.489, 1.816, -5.307], [2.827, 1.815, -4.731], [1.19, 4.34, -4.531], [5.126, 6.554, -4.536], [1.357, 2.582, -3.738], [4.298, 1.05, -3.738], [4.627, 4.682, -3.738], [1.687, 6.214, -3.738], [0.873, 0.713, -2.982], [4.781, 2.919, -2.982], [3.157, 5.448, -2.76], [5.819, 5.448, -2.225], [3.536, 0.713, -2.003], [2.119, 2.919, -2.003], [4.349, 6.214, -1.246], [1.965, 4.682, -1.246], [1.635, 1.05, -1.246], [4.019, 2.582, -1.246], [3.865, 4.345, -0.489], [2.449, 6.551, -0.489], [5.49, 1.816, -0.267], [2.827, 1.816, 0.267], [1.203, 4.345, 0.489], [5.111, 6.551, 0.489], [1.357, 2.582, 1.246], [4.298, 1.05, 1.246], [4.627, 4.682, 1.246], [1.687, 6.214, 1.246], [0.873, 0.713, 2.003], [4.781, 2.919, 2.003], [3.157, 5.448, 2.225], [0.494, 5.448, 2.76], [3.536, 0.713, 2.982], [2.119, 2.919, 2.982], [4.349, 6.214, 3.738], [1.965, 4.682, 3.738], [1.635, 1.05, 3.738], [4.019, 2.582, 3.738], [3.862, 4.341, 4.513], [2.452, 6.555, 4.513], [5.49, 1.815, 4.742], [2.827, 1.815, 5.284], [1.207, 4.35, 5.504], [5.106, 6.546, 5.504], [1.354, 2.58, 6.228], [4.299, 1.052, 6.23], [1.687, 6.216, 6.226], [4.625, 4.681, 6.227], [4.789, 2.923, 7.012], [0.863, 0.708, 7.015], [3.156, 5.448, 7.236], [0.493, 5.447, 7.789], [3.539, 0.73, 8.021], [2.11, 2.904, 8.02], [4.023, 2.574, 8.716], [1.628, 1.057, 8.72], [1.962, 4.683, 8.722], [4.351, 6.214, 8.724], [3.861, 4.334, 9.476], [2.452, 6.555, 9.478], [5.486, 1.814, 9.743], [2.818, 1.817, 10.38], [1.22, 4.378, 10.549], [5.081, 6.528, 10.548], [4.527, 4.664, 11.218], [1.783, 6.219, 11.219], [1.316, 2.594, 11.272], [4.327, 1.043, 11.273], [4.788, 2.928, 13.427], [0.913, 0.606, 13.448], [2.871, 1.691, 13.478], [1.396, 4.152, 13.497], [5.077, 6.526, 13.506], [3.187, 5.413, 13.576], [2.12, 2.918, 14.996], [3.661, 0.505, 14.996], [0.566, 5.344, 15.002], [5.116, 2.398, 16.356], [1.996, 7.247, 16.375], [3.566, 4.823, 16.394], [2.744, 1.951, 17.756], [4.962, 6.8, 17.77], [1.193, 4.37, 17.77], [0.334, 1.567, 19.167], [2.554, 6.403, 19.192], [4.115, 3.987, 19.181], [3.281, 1.128, 20.555], [5.484, 5.95, 20.584], [1.751, 3.564, 20.586]]}, "structure_relaxed_in_r2scan": {"lattice_angstrom": [[5.325, 0.0, 0.0], [0.659, 7.264, 0.0], [-1.085, -2.472, 35.85]], "species": ["Nb", "Nb", "Nb", "Nb", "Nb", "O", "Nb", "O", "Nb", "Nb", "O", "O", "O", "O", "O", "O", "Ga", "Ga", "Ga", "Ga", "O", "O", "O", "O", "O", "O", "Ga", "Ga", "Ga", "Ga", "O", "O", "O", "O", "O", "O", "Ga", "Ga", "Ga", "Ga", "O", "O", "O", "O", "O", "O", "Ga", "Ga", "Ga", "Ga", "O", "O", "O", "O", "O", "O", "Ga", "Ga", "Ga", "Ga", "O", "O", "O", "O", "O", "O", "Ga", "Ga", "Ga", "Ga", "O", "O", "O", "O", "O", "O", "Ga", "Ga", "Ga", "Ga", "O", "O", "O", "O", "O", "O", "Ga", "Ga", "Ga", "Ga", "O", "O", "O", "O", "O", "O", "Ga", "Ga", "Ga", "Ga", "Nb", "Nb", "O", "O", "O", "Nb", "Nb", "Nb", "Nb", "Nb", "Nb", "Nb", "Nb", "Nb", "Nb", "Nb", "Nb", "Nb", "Nb", "Nb", "Nb"], "cartesian_positions_angstrom": [[1.9, 3.194, -14.071], [5.7, 5.566, -14.004], [3.413, 0.831, -13.888], [3.118, 5.424, -12.513], [4.687, 3.052, -12.488], [4.985, 6.629, -12.406], [0.922, 0.561, -12.473], [1.166, 4.406, -12.38], [2.083, 2.946, -11.195], [3.536, 0.681, -11.111], [5.463, 1.823, -10.872], [3.794, 4.19, -10.795], [2.493, 6.693, -10.776], [1.132, 4.231, -9.534], [2.81, 1.845, -9.51], [5.169, 6.651, -9.513], [4.578, 4.704, -9.074], [1.712, 6.165, -9.045], [1.33, 2.623, -8.517], [4.329, 1.024, -8.511], [0.887, 0.738, -8.01], [4.764, 2.895, -8.009], [3.158, 5.44, -7.972], [0.504, 5.448, -7.272], [3.504, 0.682, -6.901], [2.145, 2.948, -6.894], [4.399, 6.142, -6.278], [1.922, 4.75, -6.268], [1.638, 1.003, -6.206], [4.012, 2.627, -6.202], [3.87, 4.378, -5.5], [2.449, 6.518, -5.499], [5.488, 1.815, -5.271], [2.827, 1.816, -4.701], [1.196, 4.346, -4.504], [5.119, 6.549, -4.508], [1.357, 2.582, -3.738], [4.298, 1.05, -3.738], [4.627, 4.682, -3.738], [1.687, 6.214, -3.738], [0.873, 0.713, -2.982], [4.781, 2.919, -2.982], [3.157, 5.448, -2.76], [5.819, 5.448, -2.225], [3.536, 0.713, -2.003], [2.119, 2.919, -2.003], [4.349, 6.214, -1.246], [1.965, 4.682, -1.246], [1.635, 1.05, -1.246], [4.019, 2.582, -1.246], [3.865, 4.345, -0.489], [2.449, 6.551, -0.489], [5.49, 1.816, -0.267], [2.827, 1.816, 0.267], [1.203, 4.345, 0.489], [5.111, 6.551, 0.489], [1.357, 2.582, 1.246], [4.298, 1.05, 1.246], [4.627, 4.682, 1.246], [1.687, 6.214, 1.246], [0.873, 0.713, 2.003], [4.781, 2.919, 2.003], [3.157, 5.448, 2.225], [0.494, 5.448, 2.76], [3.536, 0.713, 2.982], [2.119, 2.919, 2.982], [4.349, 6.214, 3.738], [1.965, 4.682, 3.738], [1.635, 1.05, 3.738], [4.019, 2.582, 3.738], [3.867, 4.346, 4.491], [2.448, 6.55, 4.49], [5.49, 1.816, 4.712], [2.828, 1.816, 5.253], [1.202, 4.343, 5.473], [5.113, 6.554, 5.473], [1.356, 2.58, 6.236], [4.3, 1.054, 6.236], [1.688, 6.217, 6.232], [4.628, 4.681, 6.234], [4.783, 2.916, 6.988], [0.876, 0.718, 6.988], [3.158, 5.449, 7.195], [0.496, 5.451, 7.744], [3.543, 0.723, 7.985], [2.118, 2.912, 7.983], [4.028, 2.563, 8.737], [1.632, 1.067, 8.737], [1.972, 4.685, 8.719], [4.356, 6.218, 8.734], [3.876, 4.339, 9.442], [2.453, 6.554, 9.438], [5.492, 1.813, 9.718], [2.82, 1.813, 10.324], [1.252, 4.392, 10.501], [5.071, 6.517, 10.517], [4.549, 4.663, 11.225], [1.795, 6.203, 11.223], [1.325, 2.61, 11.29], [4.33, 1.025, 11.306], [4.857, 2.858, 13.414], [0.949, 0.558, 13.496], [2.902, 1.634, 13.415], [1.466, 4.118, 13.454], [5.102, 6.472, 13.466], [3.229, 5.378, 13.644], [2.174, 2.85, 14.961], [3.729, 0.458, 14.988], [0.613, 5.275, 14.985], [5.098, 2.432, 16.333], [1.983, 7.284, 16.323], [3.553, 4.853, 16.366], [2.695, 1.985, 17.739], [4.93, 6.85, 17.762], [1.156, 4.405, 17.738], [0.283, 1.584, 19.108], [2.504, 6.415, 19.123], [4.065, 4.004, 19.103], [3.19, 1.154, 20.453], [5.417, 6.008, 20.504], [1.66, 3.601, 20.48]]}}], "notes_on_the_results": {"notes": ["in cells 1 and 2 one or more of the contact's atoms have at least four O neighbours, as in their oxide, which the mixed layer's thickness can miss; the barrier is that of this reacted interface", "in cells 1 and 2 the two interfaces together hold much more O than the semiconductor's formula gives, as the search could add and remove atoms; a real contact with less O to draw on could have another barrier", "at electron barriers under 0.27 eV the Fermi level is inside r²SCAN's own conduction band, whose electrons may hold the barrier up", "a negative interface energy may mean that the two crystals gain by reacting, or may come from where a free chemical potential was put in its range. The barrier is that of the arrangements found, and another search could give a different one", "the search could add or remove atoms at the chemical potentials given, as if from a reservoir, and the interface energy includes what that gained; had the two crystals been their only source, with pure elements left over, the same cells would give −0.49 J/m², or less if those elements reacted in turn"]}, "run_times": ["structure search with the learned potential PET-MAD, 2 runs (118 to 121 atoms): 634 to 653 s each on 16 vCPUs (AMD EPYC).", "r²SCAN relaxation in our DFT code, 2 runs (118 to 121 atoms): 205 to 251 s each on 16 vCPUs (AMD EPYC).", "r²SCAN single point in our DFT code (118 atoms): 547 s on 16 vCPUs (AMD EPYC).", "r²SCAN single point in our DFT code (121 atoms): 136 s on 16 vCPUs (AMD EPYC)."]}